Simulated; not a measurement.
{"formula": "Sc2MnSnC", "space_group": "P4/mmm", "property": "relaxed structure and formation energy", "method": {"name": "r²SCAN", "program": "dft", "known_error": "On magnetic metals in our tests, it missed measured formation enthalpies by 0.08 eV per atom and volumes by 2% on average. Its competing phases and elements may have used any of our builds. Put on one zero, their energies agreed within 0.13 meV per atom in nine of ten, but about one magnetic run in fifty ended in another state."}, "notes": ["A learned potential took the relaxation's first steps, and DFT finished it. No distortion of lower symmetry was looked for, except any that an order of spins or orbitals brings, so the crystal may be unstable against one.", "The values with spin–orbit coupling rest on a further run, with no atom moved and the spins started along c. All the others leave it out.", "The hull is built from a list of measured and predicted phases of these elements, in the same method. Most of those were relaxed by a learned potential and then loosely by DFT, which in a few left the potential's cell as it was.", "In our tests the cohesive energies of 22 transition metals missed by 0.4 eV per atom on average, and a compound carries its elements' errors in proportion.", "The states at the Fermi level are averaged over about 0.1 eV.", "Our list of phases has no other structure of this formula, so none was compared.", "r²SCAN puts grey tin, the reference for Sn, about 0.1 eV per atom too far below white tin, the metal (against the real difference in Mehl et al., arXiv:2010.07168). So a metal's formation energy can be about 0.1 eV too high for each Sn atom, as our fit to measured intermetallics also finds, with a wide scatter. That changes its energy above the hull only where elemental Sn is a competing phase.", "r²SCAN can give a metal moments that are too large, or that the real one lacks, and can choose the wrong order."], "caution": "Some of these results are doubtful; see the notes after them.", "structure": {"cell": {"a": 4.568, "c": 4.097}, "sites": [["Sc", "2e", 0, 0.5, 0.5], ["Mn", "1a", 0, 0, 0], ["Sn", "1c", 0.5, 0.5, 0], ["C", "1b", 0, 0, 0.5]], "relaxed_in": "r²SCAN", "before_relaxation": {"source": "a calculated one from the Alexandria database", "space_group": "P4/mmm", "cell": {"a": 4.602, "c": 3.835}, "sites": [["Sc", "2e", 0, 0.5, 0.5], ["Mn", "1a", 0, 0, 0], ["Sn", "1c", 0.5, 0.5, 0], ["C", "1b", 0, 0, 0.5]]}}, "values": {"formation_energy_eV_per_atom": -0.673, "energy_above_hull_meV_per_atom": 0, "cohesive_energy_eV_per_atom": 5.1, "band_gap_eV": 0.0, "states_at_fermi_level_per_eV_per_atom": 0.18, "unenhanced_sommerfeld_coefficient_mJ_per_K2_per_mol_of_atoms": 0.42, "density_g_per_cm3": 5.35, "volume_Å3_per_atom": 17.1, "magnetic_order": "antiferromagnetic", "kind_of_order_is_decided_in_this_method": true, "net_moment_μB_per_formula_unit": 0.0, "formation_energy_with_spin_orbit_eV_per_atom": -0.673, "band_gap_with_spin_orbit_eV": 0.0, "states_at_fermi_level_with_spin_orbit_per_eV_per_atom": 0.18, "dimensions_of_bonding": 3, "is_polar": false, "nearest_neighbours_Å": {"Mn–C": 2.05, "Sc–C": 2.28, "Sc–Sn": 3.07}, "neighbours": {"Sc": "2 C at 2.28 Å (180° apart), 4 Mn at 3.07 Å, 4 Sn at 3.07 Å and 4 Sc at 3.23 Å", "Mn": "2 C at 2.05 Å (180° apart), 8 Sc at 3.07 Å and 4 Sn at 3.23 Å", "Sn": "8 Sc at 3.07 Å and 4 Mn at 3.23 Å [cuboctahedron]", "C": "2 Mn at 2.05 Å (180° apart) and 4 Sc at 2.28 Å [CMn₂Sc₄ octahedron]"}, "lowest_mixture_of_other_formulas": [{"formula": "Sc2SnC", "space_group": "P6_3/mmc", "share_of_atoms": 0.457, "formation_energy_eV_per_atom": -0.786, "structure_is_from": "OQMD"}, {"formula": "Sc3SnC", "space_group": "Pm-3m", "share_of_atoms": 0.286, "formation_energy_eV_per_atom": -0.898, "structure_is_from": "the Materials Project"}, {"formula": "Mn4C", "space_group": "Pm-3m", "share_of_atoms": 0.143, "formation_energy_eV_per_atom": -0.076, "structure_is_from": "our own calculations"}, {"formula": "Mn3Sn", "space_group": "Pm-3m", "share_of_atoms": 0.114, "formation_energy_eV_per_atom": -0.056, "structure_is_by_analogy": true}], "energy_above_that_mixture_meV_per_atom": -40}, "notes_on_the_results": {"notes": ["The formation energy is relative to hcp Sc (ferromagnetic in r²SCAN, unlike the real metal; the moments lower that metal by about 40 meV per Sc atom), antiferromagnetic δ-Mn (lower in r²SCAN than its usual form), grey Sn and graphite.", "The Mn₃Sn in the mixture lies 17 meV per atom below a measured form, which is in space group P6_3/mmc (COD 1522909).", "In its magnetic order, a distortion strains the crystal by up to 0.3%, which is averaged out in the structure that is given.", "Its electrons could fill whole bands, but these overlap the next by at least 0.77 eV."]}, "run_times": {"relaxation_and_ground_state": ["The learned potential PET-OMat, first guess at the structure, which DFT may not use (5 atoms): 10 s on 4 vCPUs (AMD EPYC).", "r²SCAN single point, 10 runs (spin-polarised): from 5 s (5 atoms, 108 k-points) to 26 s (10 atoms, 192 k-points, light settings) on 4 vCPUs, summing to 2.6 min.", "r²SCAN single point (10 atoms, 512 k-points, spin-polarised): 17 s on 16 vCPUs (Intel Xeon).", "r²SCAN relaxation, 2 runs (5 atoms, spin-polarised): 18 s (432 k-points, 3 steps) and 20 s (448 k-points, 7 steps) on 4 vCPUs.", "r²SCAN relaxation (10 atoms, 216 k-points, spin-polarised, 5 steps): 14 s on 16 vCPUs (AMD EPYC).", "r²SCAN single point with band energies (10 atoms, 512 k-points, bands at 221 k-points, spin-polarised): 24 s on 16 vCPUs (AMD EPYC).", "r²SCAN single point with density of states (10 atoms, 128 k-points, 1,024-point k-mesh for the density of states, spin-polarised): 13 s on 16 vCPUs (AMD EPYC).", "r²SCAN+SOC single point with density of states (10 atoms, 128 k-points, 1,024-point k-mesh for the density of states): 39 s on 16 vCPUs (AMD EPYC).", "Together these used 42 vCPU-minutes."]}}